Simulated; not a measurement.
{"formula": "Ti5VAu2", "space_group": "P-4m2", "property": "orbital make-up of the electronic states", "method": {"name": "r²SCAN, with Löwdin's projections of the states", "program": "our DFT code", "known_error": "In our tests on 61 crystals, our DFT code and VASP agreed within 0.05 eV on a centre and 1 point on a share nine times in ten, but another choice of orbitals often changes a share by 10 to 60% of itself, and typically moves a centre by 0.1 eV, or by 0.3 for an early metal's d and 0.7 for a metal's p."}, "notes": ["Our DFT code projects the states on free atoms' orbitals, made orthogonal by Löwdin's method, and our own script averages over energy, so counts and shares are approximate.", "A shell's centre is the mean energy of the middle 80% of its filled states, over all its element's atoms, and its marks are the means around their 10% and 90% points. Its count includes its share of the bonds, so a formally empty shell has one too.", "Energies are from the Fermi level, and states are counted down to −12 eV, or −17 for Ti 3d and V 3d. A shell may have gaps between its marks, so its centre is a mean and needn't be a level. Weight in a distant band can pull a mark far out, and the centre too.", "Densities of states are of both spins, and are converged to about 5%, except beside narrow peaks and in dips. Those at the Fermi level are averaged over about 0.1 eV, so beside a steep edge they take in its tail.", "The rest of the states lies in shells that aren't named, such as most elements' outer s, or in no orbital, as between the atoms. Most metals' empty p shells aren't projected on, so their neighbours' counts and shares take in part of that weight.", "These states are calculated without spin–orbit coupling, which would split Au 5d.", "The remaining notes are on the crystal's structure and ground state.", "r²SCAN can give a metal moments that are too large, or that the real one lacks, and can choose the wrong order."], "values": {"filled_shells": {"Ti 3d": {"electrons_per_atom": 3.0, "centre_eV": -1.27, "lower_mark_eV": -4.5, "upper_mark_eV": -0.3}, "V 3d": {"electrons_per_atom": 3.9, "centre_eV": -1.29, "lower_mark_eV": -3.6, "upper_mark_eV": -0.4}, "Au 5d": {"electrons_per_atom": 9.4, "centre_eV": -5.6, "lower_mark_eV": -5.9, "upper_mark_eV": -4.9}}, "states_at_the_fermi_level_per_eV_per_atom": 0.65, "mean_states_per_eV_per_atom_in_ranges_from_the_fermi_level": {"−1.5 to 0 eV": 1.34, "−0.3 to 0 eV": 0.89, "0 to 0.3 eV": 0.64, "0 to 1.5 eV": 1.06}, "shares_at_the_fermi_level_percent": {"Ti 3d": 69, "V 3d": 14, "Au 5d": 3, "the rest": 13}, "states_at_the_fermi_level_per_eV_per_atom_of_its_element": {"Ti 3d": 0.72, "V 3d": 0.73, "Au 5d": 0.082}}, "structure": {"cell": {"a": 5.044, "c": 5.088}, "sites": [["Ti", "1a", 0, 0, 0], ["Ti", "4k", 0.2473, 0.5, 0.258], ["V", "1d", 0, 0, 0.5], ["Au", "2g", 0, 0.5, 0.7579]], "relaxed_in": "r²SCAN", "starting_structure": "a calculated one from the Open Quantum Materials Database"}, "ground_state": {"method": "r²SCAN", "program": "our DFT code", "energy_above_hull_meV_per_atom": 0, "magnetic_order": "antiferromagnetic"}, "notes_on_the_results": {"notes": ["Within 1.5 eV of the Fermi level the density of states, per eV and atom and averaged over about 0.1 eV, is highest (1.66) at −1.25 eV. It stays above half of that from −1.63 to −0.12 eV, which reaches beyond those 1.5 eV. Within 1.5 eV of the Fermi level it is lowest (0.55) at +0.35 eV."]}, "run_times": {"this_property": ["Our DFT code, r²SCAN single point with density of states (16 atoms, 175 k-points, 1,053-point k-mesh for the density of states, spin-polarised): 2.2 min on 16 vCPUs (AMD EPYC)."]}}